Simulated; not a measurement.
{"material": "Mo(110) on Sr-ended SrZrO₃(101) (orthorhombic perovskite structure)", "family": "metal films on oxides and halides", "design": {"metal": "Mo(110)", "substrate": "SrZrO3(101):Sr"}, "interface": "Mo(110) on Sr-ended SrZrO₃(101) (orthorhombic perovskite structure)", "metal_structure": "bcc", "model": "A clean film on a clean face, at 0 K. It is strained to a common cell with at least six of its atoms to a layer, and never to a smaller one or a multiple of that, even where the two lattices match, so it usually meets the face at many different sites. The work of adhesion is the work to part them, or twice the metal's surface energy if that is less. The contact angle follows from it by the Young–Dupré equation.", "method": "r²SCAN+rVV10 with PAW at 450 eV, in the DFT code. The learned potential PET-MAD searched for the face's reconstruction and the film's placing, and DFT relaxed the lowest that it found, with the ceramic's lower half held and the film's outer layers rigid. There is no dipole correction. Each material's crystal and surface energy, and an insulator's band edges, were calculated once beforehand, and aren't among this design's timed runs.", "check_against_measurements": {"summary": "The work of adhesion was compared with published wetting, mostly read at second hand (Harding 1970, Ogino 1973, Li 1992, Gladkikh 2015, and others). Nearly all is of liquid drops, whose works were divided by 0.78, the median ratio of the liquids' measured tensions to the calculated surface energies. On 46 pairs, changes were 0.73 J/m² off, against 0.84 for predicting none, but changes of substrate alone were no better than predicting none, and Fe, Co and Ni on silica came out about 1 J/m² too low. So the least change is supported only for a change of metal. A single contact angle, fitted to all pairs, does better, at 0.60. Pairs that reacted in the laboratory were left out, though some are allowed here, such as Ti on MgO. The angle was not scored, and the height and the barrier are unchecked. Three pairs that were found later, on Y₂O₃ and BaTiO₃, were missed by 0.4 to 0.6 J/m², and leave those figures nearly as they are. Only 16 of the listed crystals were compared, so the rest are unchecked, as are films of Sb, Bi and compounds.", "properties": {"work of adhesion": {"bar": "missed, with an error in a change of 0.73 J/m² where at most 0.45 was allowed, and 73% of signs right where 80% were needed", "least_change_taken_as_resolved": "0.8 J/m²"}}, "failed": {"a work of adhesion's change between two substrates": "an error in a change of 0.68 J/m², against a bar of 0.45 and 0.60 for predicting no change"}}, "known_limit": "The work to part is the strained film's, while the metal's surface energy is the unstrained one. The contact angle, the cap on the work of adhesion and any interface energy therefore mix the two, and may be biased where the strain changes the film's area by over 5%, as it does in this cell. The size of that bias wasn't calculated.", "warnings": ["This face's ending names its highest atoms, or an ionic crystal's highest cation, which needn't make up its whole outer plane."], "work_of_adhesion_J_per_m2": 1.09, "work_to_part_J_per_m2": 1.09, "work_to_part_before_sides_relax_J_per_m2": 1.92, "work_to_part_by_PET_MAD_J_per_m2": 0.76, "given_back_as_sides_relax_J_per_m2": {"film": 0.6, "ceramic": 0.23}, "contact_angle_degrees": 133, "metal_surface_energy_J_per_m2": 3.37, "ceramic_surface_energy_mean_of_both_faces_J_per_m2": 1.44, "first_layer_above_highest_ceramic_atom_angstrom": 2.42, "first_layer_to_nearest_ceramic_atom": {"Mo–Sr": {"least_angstrom": 2.97, "mean_angstrom": 3.26, "film_atoms": 9, "film_atoms_near_the_least": 5, "near_means_within_angstrom": 0.35}, "Mo–O": {"least_angstrom": 2.12, "mean_angstrom": 2.98, "film_atoms": 9, "film_atoms_near_the_least": 3, "near_means_within_angstrom": 0.35}, "Mo–Zr": {"least_angstrom": 4.22, "mean_angstrom": 4.8, "film_atoms": 9, "film_atoms_near_the_least": 3, "near_means_within_angstrom": 0.35}}, "in_the_top_angstrom_of_a_cell_of_the_bare_face": "4 O and 4 Sr", "area_angstrom2": 67.2, "film_principal_strains": [0.0633, 0.0044], "angle_as_laid_between_film_shortest_in_plane_bond_and_face_shortest_repeat_degrees": 0.0, "k_mesh": [3, 3, 1], "electron_barrier_with_HSE06_edges_eV": 1.18, "ceramic_HSE06_gap_on_its_mesh_eV": 5.34, "barrier_range_over_the_middle_atoms_eV": 0.76, "barrier_definition": "The bulk's HSE06 conduction edge, lined up on the electrostatic potential at the slab's middle atoms, less the slab's r²SCAN+rVV10 Fermi level. The range is the span of those atoms' line-ups. That span is between single sites of a thin, relaxed slab, and isn't the mean's error. In 173 test designs the innermost atoms alone moved the mean by at most about 0.25 eV.", "bulk_HSE06_and_r2SCAN_edges_seconds_on_16_CPUs": 61, "crystals": ["SrZrO₃ is indexed in Pnma, with a = 5.824 Å, b = 8.187 Å, c = 5.776 Å, as DFT relaxed it. It started from the Crystallography Open Database's entry 1528398, which PET-MAD relaxed first."], "structure_relaxed_by_PET_MAD": {"cell_angstrom": [[0.0, -8.187, 0.0], [8.203, 0.0, 0.0], [0.0, 0.0, 26.6]], "elements": ["Sr", "Sr", "O", "O", "O", "O", "Sr", "Sr", "O", "O", "O", "O", "Zr", "Zr", "Zr", "Zr", "O", "O", "O", "O", "Sr", "Sr", "O", "O", "O", "O", "Sr", "Sr", "O", "O", "O", "O", "Zr", "Zr", "Zr", "Zr", "O", "O", "O", "O", "Mo", "Mo", "Mo", "Mo", "Mo", "Mo", "Mo", "Mo", "Mo", "Mo", "Mo", "Mo", "Mo", "Mo", "Mo", "Mo", "Mo", "Mo", "Mo", "Mo", "Mo", "Mo", "Mo", "Mo", "Mo", "Mo", "Mo", "Mo", "Mo", "Mo", "Mo", "Mo", "Mo", "Mo", "Mo", "Mo"], "positions_angstrom": [[6.338, -6.151, 11.853], [2.056, -6.255, 11.898], [4.521, -3.725, 12.096], [4.155, -0.436, 12.101], [7.827, -4.046, 12.099], [8.147, -8.014, 12.012], [2.204, -2.106, 11.752], [6.292, -1.97, 11.727], [0.232, -2.032, 10.197], [2.1, -4.333, 10.327], [2.111, -7.888, 10.111], [4.39, -6.148, 10.271], [0.077, -0.004, 9.993], [0.052, -4.045, 10.004], [4.136, -8.224, 10.0], [4.18, -4.084, 10.032], [3.839, -2.062, 9.699], [6.201, -3.859, 9.67], [6.19, -0.204, 9.772], [8.031, -6.105, 9.756], [2.035, -6.141, 8.07], [6.082, -6.141, 8.014], [0.383, -3.769, 7.916], [0.383, -0.325, 7.916], [3.889, -4.418, 7.914], [3.889, -7.863, 7.914], [6.393, -2.047, 7.815], [2.253, -2.051, 7.576], [4.343, -2.051, 6.148], [6.255, -4.208, 6.286], [6.254, -8.082, 6.282], [0.217, -6.143, 6.198], [4.196, -8.124, 5.964], [0.126, -0.016, 5.985], [0.12, -4.082, 5.985], [4.192, -4.167, 5.963], [8.1, -2.052, 5.69], [2.16, -3.95, 5.731], [2.164, -0.163, 5.724], [4.224, -6.146, 5.5], [5.75, -6.163, 14.78], [4.716, -3.714, 14.189], [4.026, -8.715, 14.206], [8.492, -6.201, 14.744], [7.762, -3.755, 14.188], [6.789, -8.846, 14.642], [3.147, -6.281, 14.762], [10.343, -3.527, 14.679], [9.464, -8.947, 14.604], [4.913, -7.639, 16.729], [3.972, -4.84, 16.747], [3.12, -2.156, 16.616], [7.622, -7.624, 16.726], [6.674, -4.798, 16.678], [5.819, -2.142, 16.508], [10.392, -7.675, 16.688], [9.412, -4.854, 16.704], [8.539, -2.136, 16.638], [5.804, -6.238, 18.877], [4.892, -3.509, 18.877], [3.981, -8.968, 18.877], [8.538, -6.238, 18.877], [7.626, -3.509, 18.877], [6.715, -8.968, 18.877], [3.069, -6.238, 18.877], [10.361, -3.509, 18.877], [9.449, -8.968, 18.877], [4.892, -7.603, 21.1], [3.981, -4.874, 21.1], [3.069, -2.145, 21.1], [7.626, -7.603, 21.1], [6.715, -4.874, 21.1], [5.803, -2.145, 21.1], [10.36, -7.603, 21.1], [9.449, -4.874, 21.1], [8.538, -2.145, 21.1]]}, "structure_relaxed_by_DFT": {"cell_angstrom": [[0.0, -8.187, 0.0], [8.203, 0.0, 0.0], [0.0, 0.0, 26.6]], "elements": ["Sr", "Sr", "O", "O", "O", "O", "Sr", "Sr", "O", "O", "O", "O", "Zr", "Zr", "Zr", "Zr", "O", "O", "O", "O", "Sr", "Sr", "O", "O", "O", "O", "Sr", "Sr", "O", "O", "O", "O", "Zr", "Zr", "Zr", "Zr", "O", "O", "O", "O", "Mo", "Mo", "Mo", "Mo", "Mo", "Mo", "Mo", "Mo", "Mo", "Mo", "Mo", "Mo", "Mo", "Mo", "Mo", "Mo", "Mo", "Mo", "Mo", "Mo", "Mo", "Mo", "Mo", "Mo", "Mo", "Mo", "Mo", "Mo", "Mo", "Mo", "Mo", "Mo", "Mo", "Mo", "Mo", "Mo"], "positions_angstrom": [[6.331, -6.122, 11.818], [2.097, -6.246, 11.858], [4.541, -3.705, 12.071], [4.174, -0.478, 12.076], [7.812, -4.046, 12.086], [8.092, -7.971, 12.002], [2.227, -2.112, 11.737], [6.299, -1.96, 11.728], [0.217, -2.03, 10.205], [2.106, -4.312, 10.334], [2.114, -7.932, 10.127], [4.357, -6.153, 10.275], [0.079, -0.002, 9.997], [0.062, -4.044, 9.997], [4.147, -8.236, 9.989], [4.191, -4.08, 10.02], [3.87, -2.069, 9.658], [6.209, -3.898, 9.658], [6.193, -0.187, 9.747], [8.066, -6.103, 9.733], [2.035, -6.141, 8.07], [6.082, -6.141, 8.014], [0.383, -3.769, 7.916], [0.383, -0.325, 7.916], [3.889, -4.418, 7.914], [3.889, -7.863, 7.914], [6.393, -2.047, 7.815], [2.253, -2.051, 7.576], [4.343, -2.051, 6.148], [6.255, -4.208, 6.286], [6.254, -8.082, 6.282], [0.217, -6.143, 6.198], [4.196, -8.124, 5.964], [0.126, -0.016, 5.985], [0.12, -4.082, 5.985], [4.192, -4.167, 5.963], [8.1, -2.052, 5.69], [2.16, -3.95, 5.731], [2.164, -0.163, 5.724], [4.224, -6.146, 5.5], [5.758, -6.204, 14.734], [4.703, -3.73, 14.195], [3.987, -8.735, 14.203], [8.506, -6.235, 14.693], [7.752, -3.769, 14.185], [6.83, -8.809, 14.62], [3.099, -6.293, 14.71], [10.326, -3.584, 14.661], [9.498, -8.937, 14.585], [4.897, -7.652, 16.689], [3.971, -4.881, 16.714], [3.105, -2.166, 16.604], [7.634, -7.615, 16.687], [6.685, -4.814, 16.648], [5.805, -2.162, 16.504], [10.388, -7.679, 16.674], [9.405, -4.876, 16.68], [8.526, -2.151, 16.628], [5.802, -6.252, 18.818], [4.891, -3.522, 18.818], [3.979, -8.981, 18.818], [8.536, -6.252, 18.818], [7.625, -3.522, 18.818], [6.714, -8.981, 18.818], [3.068, -6.252, 18.818], [10.359, -3.522, 18.818], [9.448, -8.981, 18.818], [4.891, -7.616, 21.04], [3.979, -4.887, 21.04], [3.068, -2.158, 21.04], [7.625, -7.616, 21.04], [6.714, -4.887, 21.04], [5.802, -2.158, 21.04], [10.359, -7.616, 21.04], [9.448, -4.887, 21.04], [8.536, -2.158, 21.04]]}, "run_times": ["search of a film's placings with PET-MAD (76 atoms): 114 s on 16 vCPUs (AMD EPYC).", "r²SCAN+rVV10 relaxation of a slab, 5 runs (36 to 76 atoms): 61 to 875 s each on 16 vCPUs (AMD EPYC, Intel Xeon).", "r²SCAN+rVV10 levels of a slab (76 atoms): 76 s on 16 vCPUs (AMD EPYC)."]}